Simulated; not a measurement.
{"formula": "BaSr2Cu", "space_group": "Pnna", "property": "Bader charges", "method": {"name": "r²SCAN, with Bader's analysis of the density", "program": "our DFT code", "known_error": "In our tests on over 100 crystals, our DFT code's and VASP's mean charges of an element differed by 0.01 e in the median, and by about 0.3 e at most, in perchlorates, where our DFT code's match a calculation with all the electrons."}, "notes": ["A Bader charge is not an oxidation state: in a salt it's usually smaller, and in an alloy it also counts how the atoms share the space.", "Our own script averages the atoms' charges, and gives any maximum of the density on a bond between two like atoms of a non-metal or metalloid to those atoms.", "The remaining notes are on the crystal's structure and ground state.", "r²SCAN can give a metal moments that are too large, or that the real one lacks, and can choose the wrong order."], "caution": "Some of these results are doubtful; see the notes after them.", "values": {"mean_charges_e": null}, "structure": {"cell": {"a": 7.792, "b": 7.287, "c": 13.47}, "sites": [["Ba", "4d", 0.0768, 0.25, 0.25], ["Sr", "8e", 0.0792, 0.2409, 0.5764], ["Cu", "4c", 0.25, 0, 0.4159]], "relaxed_in": "r²SCAN", "starting_structure": "a calculated one from the Alexandria database"}, "ground_state": {"method": "r²SCAN", "program": "our DFT code", "energy_above_hull_meV_per_atom": 79, "magnetic_order": "ferromagnetic", "kind_of_order_is_decided_in_this_method": false}, "notes_on_the_results": {"notes": ["A run for this analysis departs from the ground state's: a moment differs by 0.16 μB. So one of the two isn't converged, or they are in different states. For that reason its figures, which follow, don't count as the crystal's values.", "Bader charges, in e, as each element's mean: Ba +0.82, Sr +0.59 and Cu −2.01.", "The atoms' regions have mean volumes, in Å³, of: Ba 44.9, Sr 46.8 and Cu 52.8.", "The remaining notes are on the crystal's structure and ground state.", "The magnetic order is undecided, since no order with opposed spins was tried."]}, "run_times": {"this_property": ["Our DFT code, r²SCAN single point with Bader charges (16 atoms, 120 k-points, spin-polarised): 2.6 min on 16 vCPUs (AMD EPYC)."]}}